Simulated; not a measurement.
{"formula": "TiIrGe", "space_group": "Ima2", "property": "magnetic moments under pressure", "method": {"name": "r²SCAN, from cells of slightly less and more volume with the shape and atoms relaxed, at 0 K", "program": "dft", "known_error": "In our tests of r²SCAN on three strongly magnetic metals, the net moment's fall with pressure was within 12% of the measured one in two of them, but three times too small in YFe₂, and in 29 crystals whose d ln m/d ln V was 1 or more, another meta-GGA found no magnetic order in half, and typically differed by a factor of two in the rest."}, "notes": ["The values leave out spin–orbit coupling.", "The remaining notes are on the crystal's structure and ground state.", "r²SCAN can give a metal moments that are too large, or that the real one lacks, and can choose the wrong order."], "caution": "Some of these results are doubtful; see the notes after them.", "structure": {"cell": {"a": 7.398, "b": 11.243, "c": 6.534}, "sites": [["Ti", "4b", 0.25, 0.0004, 0], ["Ti", "4b", 0.25, 0.1958, 0.3731], ["Ti", "4b", 0.25, 0.7263, 0.8429], ["Ir", "4a", 0, 0, 0.3231], ["Ir", "8c", 0.0464, 0.1239, 0.703], ["Ge", "4b", 0.25, 0.5427, 0.0795], ["Ge", "8c", 0.0033, 0.1676, 0.0746]], "relaxed_in": "r²SCAN", "starting_structure": "a calculated one from the Materials Project"}, "values": {"log_moment_slope_with_log_volume": 2.75, "hydrostatic_bulk_modulus_GPa": 205}, "ground_state": {"method": "r²SCAN", "program": "dft", "energy_above_hull_meV_per_atom": 7, "magnetic_order": "ferromagnetic", "kind_of_order_is_decided_in_this_method": false}, "notes_on_the_results": {"notes": ["With 2% less and more volume (steps of 0.02 in ln V), and the shape and atoms relaxed, in the same magnetic order, the pressure changes by +4.30 and −3.92 GPa, which is a bulk modulus of 205 GPa. Each 1% of volume changes a by 0.36%, b by 0.35% and c by 0.29%.", "The integral of the spin density's size, which is 0.18 μB per atom, changes by −5.78% when squeezed and by +5.23% when stretched, so d ln m/d ln V is 2.75. The net moment changes by −0.028 and +0.025 μB per formula unit.", "Its elastic constants didn't settle whether the structure is mechanically stable, and these results are for it with its symmetry kept.", "The remaining notes are on the crystal's structure and ground state.", "The crystal lies 7 meV per atom above another structure of this formula, one from the Materials Project in space group Pnma.", "The magnetic order is undecided, since the lowest states are too close to rank with confidence."]}, "run_times": {"this_property": ["r²SCAN relaxation in a fixed cell, 8 runs (18 atoms, 384 k-points, spin-polarised): from 1.7 min (3 steps) to 3.0 min (5 steps) on 16 vCPUs (AMD EPYC), summing to 18 min."]}}